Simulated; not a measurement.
{"formula": "Sr3CaMnO6", "space_group": "R-3c", "property": "surface energy and band edges", "of": {"face": "(0 1 -1 2)", "terminations": ["O, with Sr at 1.03 Å beneath it as cut", "O, with SrCa at 1.30 Å beneath it as cut"]}, "method": {"name": "r²SCAN+U (U = 1.7 eV on Mn) on a slab", "program": "dft"}, "notes": ["The cut isn't flat, but goes round some atoms.", "The cut breaks 18.5 Sr–O (2.58 to 2.72 Å), 6.2 Ca–O (2.31 Å) and 3.1 Mn–O (1.95 Å) bonds per nm², for the two new faces together.", "The slab's two sides differ, so its energy and stress are their means, and any pair of numbers is in the order of the terminations.", "With a U, the d or f electrons at a face may have several states, and no other was sought.", "The slab is bare and stoichiometric. A learned potential (PET-OMat) chose its cut.", "The remaining notes are on the crystal's structure and ground state.", "In our tests on oxides, the gap in r²SCAN with a U missed measured ones by 0.5 eV on average, and was about as often too wide as too narrow.", "r²SCAN+U can choose the wrong magnetic order, or give one to a crystal that really has none."], "caution": "Some of these results are doubtful; see the notes after them.", "values": {"mean_surface_energy_J_per_m2": null, "ionisation_energy_eV": null, "electron_affinity_eV": null}, "structure": {"cell": {"a": 9.634, "c": 11.371}, "sites": [["Sr", "18e", 0.3643, 0, 0.25], ["Ca", "6a", 0, 0, 0.25], ["Mn", "6b", 0, 0, 0], ["O", "36f", 0.0217, 0.1733, 0.3988]], "relaxed_in": "r²SCAN+U (U = 1.7 eV on Mn)", "starting_structure": "a guess, made by putting other elements into another crystal's structure, and relaxing or resizing it with learned potentials", "slab": {"atoms": 110, "thickness_A": 23.5, "surface_cell": {"a": 6.73, "b": 9.63, "gamma": 90.0}}}, "ground_state": {"method": "r²SCAN+U", "program": "dft", "energy_above_hull_meV_per_atom": 0, "magnetic_order": "antiferromagnetic"}, "notes_on_the_results": {"notes": ["As cut, the slab has an electric field inside, from a polar cut or from charge that passes between its sides, and it wasn't relaxed. Another termination of this face needn't have one. Such a field tilts a slab's levels, and makes its energy depend on its thickness. So its figures are unreliable, and none is given as a value."], "on_the_method": {"known_error": "None applies, since it gives no value."}}, "run_times": {"this_property": ["The learned potential PET-OMat, first guess at the structure, which DFT may not use (22 atoms): 6 s on 4 vCPUs (AMD EPYC).", "The learned potential PET-OMat, screening and relaxations of candidate slabs, 4 runs: from 63 s (at most 96 atoms, 1 face) to 3.4 min (at most 96 atoms, 10 faces) on 16 vCPUs (AMD EPYC), summing to 7.1 min.", "r²SCAN+U relaxation in a fixed cell, 6 runs (spin-polarised, cell with vacuum): from 78 s (66 atoms, 6 k-points, 5 steps) to 4.4 min (110 atoms, 6 k-points, 5 steps) on 16 vCPUs (Intel Xeon), summing to 14 min.", "r²SCAN+U single point, 15 runs (spin-polarised): from 12 s (22 atoms, 54 k-points) to 27 min (66 atoms, 81 k-points, cell with vacuum) on 16 vCPUs (Intel Xeon), summing to 57 min.", "r²SCAN+U single point, 2 runs (22 atoms, spin-polarised): 61 s (36 k-points) and 68 s (45 k-points) on 4 vCPUs (Intel Xeon).", "r²SCAN+U single point with band energies, 3 runs (9 k-points, spin-polarised, cell with vacuum): from 4.2 min (66 atoms, bands at 20 k-points) to 5.8 min (110 atoms, bands at 17 k-points) on 16 vCPUs (Intel Xeon), summing to 15 min.", "r²SCAN+U single point with band energies (22 atoms, 3×3×3 k-mesh, bands at 1 k-point, spin-polarised): 28 s on 4 vCPUs (Intel Xeon).", "HSE06 single point with band energies (22 atoms, 3×3×3 k-mesh, bands at 5 k-points, spin-polarised): 57 s on 16 vCPUs (AMD EPYC).", "HSE06 single point, 3 runs (4 k-points, spin-polarised, cell with vacuum): from 2.6 min to 4.0 min (both of those: 66 atoms) on 16 vCPUs (Intel Xeon), summing to 9.5 min.", "Together these used 28 vCPU-hours.", "These runs were for 5 cuts of its faces together."]}}